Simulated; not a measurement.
{"formula": "Rb3CrCl6", "space_group": "R-3c", "property": "magnetic ground state among collinear orders", "method": {"name": "r²SCAN+U+rVV10 (U = 1 eV on Cr)", "program": "dft", "known_error": "On oxides and halides with a U in our tests, it told rightly whether a magnet has a net moment or is an antiferromagnet in 158 of 184, missed measured ordered moments by 0.3 μB on average, and gave an order to 10 of 11 that really have none. Its competing phases and elements may have used any of our builds. Put on one zero, their energies agreed within 0.13 meV per atom in nine of ten, but about one magnetic run in fifty ended in another state."}, "notes": ["The moments are spins alone, and a site's is that within a sphere whose radius is about 0.4 of its atom's shortest bond.", "In our tests on five chlorides and bromides, the gap in r²SCAN with a U was up to 1.5 eV too narrow."], "caution": "Some of these results are doubtful; see the notes after them.", "values": {"magnetic_order": "ferromagnetic", "kind_of_order_is_decided_in_this_method": false, "net_moment_μB_per_formula_unit": 3.0, "magnetisation_T": 0.11, "site_moments_μB": {"Cr": 2.76}}, "structure": {"cell": {"a": 12.003, "c": 14.737}, "sites": [["Rb", "18e", 0.3579, 0, 0.25], ["Cr", "6b", 0, 0, 0], ["Cl", "36f", 0.0166, 0.1683, 0.4059]], "relaxed_in": "r²SCAN+U+rVV10 (U = 1 eV on Cr)", "starting_structure": "a guess, made by putting other elements into another crystal's structure, and relaxing or resizing it with learned potentials"}, "ground_state": {"method": "r²SCAN+U+rVV10", "program": "dft", "energy_above_hull_meV_per_atom": 9}, "notes_on_the_results": {"notes": ["An estimate puts this formula's other structure higher. It rests on a stored DFT result in the DFT code's r²SCAN+U, shifted by a fit to the scale of the DFT code's r²SCAN+U+rVV10. Only the shift depends on a structure that a learned potential relaxed.", "The magnetic order is undecided, since the lowest states are too close to rank with confidence. One of them has opposed spins and no net moment, and the values are for another. The spins lie 7.4 Å or more apart and hardly couple, so they would be paramagnetic at all but the lowest temperatures.", "This is the lowest state found from six collinear starts. With the full k-points, and relaxed only where that promised a gain, the best other state, in which the share of Cr–Cr pairs that are opposed is all at 7.35 Å, lies within 0.1 meV per Cr of it. The gap depends on the order: in r²SCAN+U+rVV10 and on the same k-points, another state, with opposed spins and no net moment, has a gap that is 0.09 eV wider."]}}